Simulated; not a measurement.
{"formula": "MoCr4Al", "space_group": "F-43m", "property": "relaxed structure and formation energy", "method": {"name": "r²SCAN", "program": "dft", "known_error": "On alloys and other crystals with few anions or none in our tests, it missed measured formation enthalpies by 0.05 eV per atom and volumes by 1.5% on average. Its competing phases and elements may have used any of our builds. Put on one zero, their energies agreed within 0.13 meV per atom in nine of ten, but about one magnetic run in fifty ended in another state."}, "notes": ["A learned potential took the relaxation's first steps, and DFT finished it. No distortion of lower symmetry was looked for, except any that an order of spins or orbitals brings, so the crystal may be unstable against one.", "The hull is built from a list of measured and predicted phases of these elements, in the same method. Most of those were relaxed by a learned potential and then loosely by DFT, which in a few left the potential's cell as it was.", "In our tests the cohesive energies of 22 transition metals missed by 0.4 eV per atom on average, and a compound carries its elements' errors in proportion.", "The states at the Fermi level are averaged over about 0.1 eV.", "The formation energy is relative to bcc Mo, antiferromagnetic bcc Cr and fcc Al.", "Our list of phases has no other structure of this formula, so none was compared.", "r²SCAN puts the magnetic metals Cr, Fe and Co too low in energy beside many of their compounds, so one that has been made can seem unstable, most of all where that element is among its competing phases. In our tests, the formation energies of CoSb, Co₂P, Zr₂Co, HfCo₂, FeGe, FeSi and Cr₃Si lay about 0.1 to 0.2 eV per atom above measured ones, but those of Pt's alloys with Cr or Fe (CrPt₃, FePt, FePt₃ and Fe₃Pt) lay about as far below."], "values": {"formation_energy_eV_per_atom": 0.126, "energy_above_hull_meV_per_atom": 246, "cohesive_energy_eV_per_atom": 3.74, "band_gap_eV": 0.0, "states_at_fermi_level_per_eV_per_atom": 0.55, "unenhanced_sommerfeld_coefficient_mJ_per_K2_per_mol_of_atoms": 1.29, "density_g_per_cm3": 7.23, "volume_Å3_per_atom": 12.66, "magnetic_order": "none", "dimensions_of_bonding": 3, "is_polar": false, "nearest_neighbours_Å": {"Cr–Cr": 2.37, "Cr–Al": 2.79, "Mo–Cr": 2.79}, "neighbours": {"Mo": "12 Cr at 2.79 Å and 4 Al at 2.91 Å", "Cr": "6 Cr (3 at 2.37 and 3 at 2.38 Å), 3 Al at 2.79 Å and 3 Mo at 2.79 Å [icosahedron]", "Al": "12 Cr at 2.79 Å and 4 Mo at 2.91 Å"}, "lowest_mixture_of_other_formulas": [{"formula": "Cr4Al", "space_group": "I4/m", "share_of_atoms": 0.556, "formation_energy_eV_per_atom": -0.113, "structure_is_from": "Alexandria"}, {"formula": "Mo3Al", "space_group": "Pm-3n", "share_of_atoms": 0.222, "formation_energy_eV_per_atom": -0.257, "structure_is_from": "the Materials Project"}, {"formula": "Cr", "share_of_atoms": 0.222}], "energy_above_that_mixture_meV_per_atom": 246}, "structure": {"cell": {"a": 6.724}, "sites": [["Mo", "4a", 0, 0, 0], ["Cr", "16e", 0.6248, 0.6248, 0.6248], ["Al", "4c", 0.25, 0.25, 0.25]], "relaxed_in": "r²SCAN", "before_relaxation": {"source": "a calculated one from the Alexandria database", "space_group": "F-43m", "cell": {"a": 6.768}, "sites": [["Mo", "4a", 0, 0, 0], ["Cr", "16e", 0.6247, 0.6247, 0.6247], ["Al", "4c", 0.25, 0.25, 0.25]]}}, "notes_on_the_results": {"notes": ["No lower state came from starting with parallel or opposed spins."]}, "run_times": {"relaxation_and_ground_state": ["The learned potential PET-OMat, first guess at the structure, which DFT may not use (6 atoms): 8 s on 4 vCPUs (Intel Xeon).", "r²SCAN single point, 15 runs: from 6 s (6 atoms, 5×5×5 k-mesh, spin-polarised) to 33 s (12 atoms, 256 k-points, spin-polarised, light settings) on 4 vCPUs, summing to 4.7 min.", "r²SCAN single point (12 atoms, 256 k-points, spin-polarised, light settings): 13 s on 16 vCPUs (AMD EPYC).", "r²SCAN relaxation (6 atoms, 8×8×8 k-mesh, 4 steps): 9 s on 4 vCPUs (AMD EPYC).", "r²SCAN relaxation, 2 runs (6 atoms, 432 k-points, spin-polarised, 6 steps): 15 to 17 s each on 16 vCPUs (AMD EPYC).", "r²SCAN single point with band energies (6 atoms, 8×8×8 k-mesh, bands at 108 k-points): 12 s on 4 vCPUs (AMD EPYC).", "Together these used 33 vCPU-minutes."]}}